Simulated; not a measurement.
{"material": "amorphous Mo₅₉Nb₂₅Ti₁₆", "nominal_atomic_percent": {"Mo": 59.0, "Nb": 25.0, "Ti": 16.0}, "how_its_cells_were_made": "The learned potential PET-MAD-S 1.6 cooled 6 melts of about 100 atoms (starting temperature 2000 to 2300 K) at 46 to 160 K/ps, with its pressure corrected to DFT's, to 45% of their starting temperature, and then to 300 K in a few ps. VASP, in r²SCAN at one k-point, without spin, then relaxed each glass's atoms and volume at 0 K. So fast a quench leaves more disorder than a real glass has, and the composition may really crystallise or unmix.", "cell": "Number 5 of 5. One cell's values scatter about the glass's.", "atoms_in_the_cell": {"Mo": 60, "Nb": 26, "Ti": 16}, "structure": {"method": "A learned potential's quench, relaxed in r²SCAN by VASP.", "cubic_cell_side_angstrom": 11.981, "positions_angstrom": {"Mo": [[1.73, 11.95, 7.31], [3.79, 3.34, 10.16], [9.55, 8.63, 8.71], [0.43, 9.22, 7.65], [7.87, 7.1, 6.51], [7.02, 10.14, 2.75], [6.97, 1.01, 5.92], [2.33, 0.1, 3.8], [5.5, 0.57, 3.94], [3.82, 0.74, 6.0], [2.07, 8.15, 9.71], [9.89, 9.53, 6.38], [7.27, 3.76, 6.78], [8.8, 1.8, 8.07], [5.52, 5.32, 10.8], [11.59, 2.03, 7.19], [4.42, 11.11, 1.73], [2.13, 9.45, 3.04], [5.09, 8.05, 6.26], [7.42, 3.58, 9.87], [9.19, 7.95, 4.24], [6.75, 0.91, 1.58], [6.23, 3.48, 0.55], [1.35, 4.74, 11.68], [0.74, 4.74, 7.11], [8.88, 10.64, 10.3], [2.54, 5.52, 9.18], [10.12, 2.17, 10.15], [9.87, 10.4, 3.6], [6.94, 8.96, 7.91], [8.87, 7.94, 1.77], [8.06, 5.45, 2.43], [2.11, 2.28, 11.88], [11.38, 2.91, 0.21], [5.28, 4.44, 8.14], [0.45, 6.97, 11.38], [0.7, 1.44, 2.09], [4.29, 8.57, 1.91], [2.58, 9.75, 5.76], [10.0, 3.35, 2.92], [7.47, 10.06, 5.25], [5.37, 11.01, 6.92], [1.26, 5.68, 4.79], [10.66, 5.59, 0.89], [0.3, 3.85, 9.4], [6.02, 11.07, 9.6], [6.66, 8.23, 10.3], [11.3, 3.99, 5.1], [8.36, 0.63, 3.58], [2.4, 11.87, 0.52], [4.87, 3.05, 5.62], [3.51, 4.48, 3.65], [9.32, 10.38, 0.99], [11.16, 1.29, 4.06], [8.71, 3.23, 0.55], [5.81, 5.37, 4.98], [1.93, 7.36, 7.0], [9.61, 0.05, 5.98], [7.98, 11.41, 8.0], [7.86, 5.73, 11.88]], "Nb": [[3.63, 6.95, 11.67], [1.55, 10.78, 9.92], [3.62, 9.61, 8.22], [11.45, 11.92, 11.52], [8.7, 5.24, 4.92], [3.45, 7.31, 4.36], [0.09, 10.99, 2.14], [0.91, 1.44, 9.68], [1.03, 3.92, 2.47], [3.76, 1.99, 2.49], [11.53, 6.75, 8.91], [1.84, 2.56, 5.08], [5.19, 5.84, 2.08], [4.75, 10.03, 4.33], [0.26, 8.42, 4.55], [10.96, 11.46, 8.46], [1.82, 6.63, 2.0], [6.5, 7.63, 3.84], [11.01, 6.12, 3.32], [7.92, 6.16, 8.98], [4.77, 7.03, 8.72], [2.71, 2.86, 7.79], [5.76, 1.76, 8.35], [0.18, 11.23, 5.37], [3.57, 0.43, 9.25], [4.26, 9.84, 11.04]], "Ti": [[10.87, 6.79, 6.34], [9.31, 7.79, 11.17], [3.42, 5.29, 6.41], [9.8, 4.29, 7.77], [11.38, 8.4, 1.7], [9.76, 0.9, 1.31], [9.15, 2.55, 5.5], [4.89, 1.12, 11.66], [10.09, 4.94, 10.56], [6.43, 7.81, 0.79], [6.85, 3.08, 3.43], [7.72, 1.04, 10.9], [3.64, 4.2, 0.88], [1.84, 9.24, 0.4], [6.69, 10.58, 0.2], [11.44, 9.3, 10.72]]}}, "density": {"method": "The volume that VASP's r²SCAN gave after the learned potential's quench.", "known_error": "Against 31 measured amorphous metals it was 3% high on average, and its root-mean-square error in a change was 9%.", "g_per_cm3": 8.63}, "resistivity": {"method": "Calculated by the Kubo–Greenwood formula, in r²SCAN without spin, by our plane-wave PAW DFT code, at 500 eV on a shifted 3×3×3 mesh. The formula's delta function is broadened to a half-width of 0.1 eV at 1/e of its height. The conductivity is averaged over the axes. The structure is VASP's relaxed one, with no thermal motion, so the temperature enters only by the Fermi function. Spin–orbit coupling, localisation beyond the cell, and a real sample's impurities, voids and surfaces are left out.", "known_error": "It narrowly missed our bar on 93 measured amorphous metals with under 40% of Mn, Fe and Co. It was about 10% low on average, and the root-mean-square error of the logarithm was 26% (32% among films), against 53% for one constant. By a split made afterwards, the 71 that are based on transition metals give 21% against 28%, with 83% of clearly different pairs in the right order, where our bar is 85%. All ten that measure over 300 µΩ cm came out at 0.4 to 0.7 of that. Only one of the 93 held nitrogen, and none was a boride or phosphide of an early transition metal.", "at_300_k_microohm_cm": 112.0, "at_other_broadenings_microohm_cm": {"0.05 eV": 116.0, "0.2 eV": 110.0, "0.4 eV": 109.0}, "notes_on_the_results": {"cautions": ["Among the checked alloys that were calculated at 100 to 200 µΩ cm, one constant did as well as this method (22%), so a small difference from another such alloy may not be real."]}}, "density_of_states": {"method": "Our sums over the same levels, in r²SCAN without spin, by our plane-wave PAW DFT code, each broadened by exp(−x²/s²) with s = 0.15 eV, and counting both spins.", "known_error": "It wasn't checked against measurements. A measured Sommerfeld coefficient is larger than the bare one, by the electrons' coupling to vibrations and spins.", "at_the_fermi_level_per_ev_and_atom": 0.91}, "run_times": ["r²SCAN ground state and Kubo–Greenwood sums in our DFT code (102 atoms): 378 s on 16 vCPUs (AMD EPYC)."]}